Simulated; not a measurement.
{"material": "amorphous Si₇₂Y₂₈ oxynitride with 10% N", "nominal_atomic_percent": {"N": 6.39, "O": 57.53, "Si": 25.98, "Y": 10.1}, "how_its_cells_were_made": "The learned potential PET-MAD-S 1.6 cooled 6 melts of about 99 atoms (starting temperature 3900 to 4400 K) at 86 to 97 K/ps, with its pressure corrected to DFT's, to 45% of their starting temperature, and then to 300 K in a few ps. VASP, in r²SCAN+rVV10 without spin, then relaxed each glass's atoms and volume at 0 K. Springs kept the hot anions from pairing. So fast a quench leaves more disorder than a real glass has, and the composition may really crystallise or unmix.", "cell": "Number 2 of 6. One cell's values scatter about the glass's.", "atoms_in_the_cell": {"N": 6, "O": 56, "Si": 25, "Y": 10}, "structure": {"method": "A learned potential's quench, last relaxed in r²SCAN+rVV10 by our DFT code.", "cubic_cell_side_angstrom": 10.837, "positions_angstrom": {"N": [[5.56, 8.94, 4.81], [2.91, 9.47, 3.92], [4.24, 6.87, 10.77], [0.01, 9.4, 10.77], [5.83, 6.11, 1.53], [4.67, 9.79, 2.2]], "O": [[8.47, 8.8, 9.87], [10.04, 2.69, 10.04], [6.31, 10.67, 7.77], [9.2, 2.44, 7.65], [9.3, 10.71, 5.43], [7.66, 1.72, 4.28], [0.15, 1.06, 1.24], [4.23, 6.66, 5.73], [8.14, 2.98, 1.01], [5.47, 10.6, 10.44], [3.15, 5.15, 1.71], [1.26, 0.75, 3.67], [7.67, 1.45, 9.68], [0.63, 6.32, 8.95], [8.33, 6.12, 2.38], [7.19, 7.53, 6.97], [3.11, 4.57, 6.85], [2.68, 7.78, 1.68], [10.26, 4.38, 1.57], [10.4, 5.9, 3.93], [5.75, 5.35, 7.39], [8.33, 5.45, 7.64], [10.64, 6.35, 6.52], [8.73, 8.31, 4.8], [9.85, 0.18, 8.83], [6.52, 6.37, 4.23], [2.45, 8.52, 9.58], [3.61, 6.53, 8.29], [4.21, 7.0, 3.29], [2.15, 10.29, 1.32], [3.76, 0.25, 8.53], [2.18, 4.93, 4.11], [0.42, 9.09, 4.45], [10.53, 7.01, 1.57], [0.69, 3.37, 6.48], [1.66, 3.0, 2.28], [4.73, 0.72, 4.42], [2.36, 2.44, 8.22], [3.08, 2.29, 5.67], [10.08, 2.24, 3.32], [4.87, 8.73, 8.69], [1.64, 10.79, 6.08], [6.69, 6.68, 9.54], [8.29, 3.97, 5.29], [10.56, 8.69, 8.13], [1.65, 0.6, 9.87], [5.67, 4.43, 10.18], [7.27, 9.88, 1.47], [1.75, 7.92, 6.86], [9.43, 9.97, 2.81], [9.15, 5.03, 10.19], [3.99, 3.11, 3.32], [5.64, 3.04, 5.32], [3.89, 2.13, 10.46], [6.11, 1.22, 1.7], [6.78, 4.03, 3.16]], "Si": [[0.62, 1.82, 2.63], [0.94, 10.75, 0.37], [6.98, 6.27, 8.0], [4.21, 5.72, 7.07], [5.17, 7.31, 4.56], [2.74, 4.07, 2.88], [3.83, 7.69, 9.37], [5.71, 5.93, 10.64], [5.22, 10.3, 8.86], [3.05, 9.29, 2.19], [2.99, 1.5, 9.38], [9.1, 1.65, 9.06], [6.81, 5.6, 2.77], [0.5, 7.28, 7.65], [4.07, 6.55, 1.68], [5.82, 10.54, 1.21], [9.81, 9.49, 9.41], [9.95, 5.74, 2.4], [9.66, 9.54, 4.35], [2.27, 3.18, 6.75], [4.59, 10.01, 3.95], [7.07, 3.2, 4.54], [9.34, 3.78, 0.32], [1.59, 10.29, 4.57], [4.35, 2.28, 4.67]], "Y": [[1.79, 9.94, 7.95], [1.47, 6.76, 4.82], [7.25, 9.55, 6.21], [10.1, 4.47, 8.3], [8.64, 6.21, 5.5], [8.81, 8.47, 1.16], [8.3, 1.12, 2.28], [9.72, 2.13, 5.52], [6.07, 2.47, 10.72], [1.21, 7.26, 0.05]]}}, "density": {"method": "The volume that VASP's r²SCAN+rVV10 gave after the learned potential's quench.", "known_error": "It was 4% from the measured density (root mean square) in 45 oxide glasses and dense films.", "g_per_cm3": 3.36}, "thermal_conductivity": {"method": "Calculated by the harmonic theory of Allen and Feldman, in r²SCAN+rVV10 without spin, by our plane-wave PAW DFT code. That relaxed the cell's atoms again at its volume, to 0.003 eV/Å, and found its force constants by perturbation theory, at 500 eV and Γ. They were interpolated to 4×4×4 wavevectors, with the long-ranged forces of the Born charges. A mode's diffusivity sums its couplings to the others by the heat flux, and we gave that sum's delta function a Gaussian's standard deviation of 1.4 meV, which is four spacings of the lower half of the modes. The modes have Bose–Einstein statistics, and the structure is frozen at every temperature. Anharmonicity, the long free paths of sound waves, any electrons' heat and a film's interfaces are left out.", "known_error": "It usually reads low, and it failed its check on films. For about 55 bulk oxide glasses at room temperature, it gave a median 0.8 of the measured value, and 0.65 to 1.1 for eight in ten. About a quarter of those were measured as diffusivities, which we multiplied by our own heat capacities. For 19 oxide and nitride films the median was 0.8 too, but that range was 0.5 to 1.6, and it predicted the changes between one laboratory's films no better than assuming none. In–Zn and In–Ga–Zn oxides read 0.45 to 0.75, and no oxide of Hf or Zr could be checked. Other temperatures are nearly unchecked, and the cold values can be much lower still, as Si₃N₄'s was at 100 K.", "at_300_k_w_per_m_k": 0.845, "along_x_y_and_z_at_300_k_w_per_m_k": [0.75, 0.882, 0.902], "by_temperature_w_per_m_k": {"100 K": 0.429, "150 K": 0.594, "200 K": 0.706, "250 K": 0.786, "300 K": 0.845, "400 K": 0.925, "500 K": 0.975, "600 K": 1.01}}, "dielectric_response": {"method": "Perturbation theory in r²SCAN+rVV10 by our DFT code, on a shifted 2×2×2 mesh, with the ions' part from the harmonic modes at Γ. One soft mode can dominate that part in a cell.", "known_error": "These weren't themselves checked against measurements. In 356 oxide cells both constants were a median 2% above those of a method in VASP, whose static constant erred by about 25% against measured oxides. That one was 1.6 to 1.8 times too high for five of nine films with much La or Zr, and only 0.4 to 0.6 of the four highest measured constants, those of Nb₂O₅, SrTa₂O₆, LaLuO₃ and a bismuth borate.", "electronic_dielectric_constant": 2.89, "static_dielectric_constant": 8.35, "mean_born_charges_e": {"N": -2.17, "O": -1.88, "Si": 3.27, "Y": 3.66}}, "run_times": ["r²SCAN+rVV10 relaxation, perturbation theory with a field and Allen–Feldman sums in our DFT code (97 atoms): 360 s on 16 vCPUs (AMD EPYC)."]}